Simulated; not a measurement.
{"formula": "InSe", "space_group": "P-6m2", "property": "electric field gradients and quadrupole couplings", "method": {"name": "r²SCAN+rVV10", "program": "dft", "known_error": "In our tests on 74 crystals, 83 quadrupole couplings of various elements lay typically 10% from the measured ones, and within 25% four times in five, though small ones can be far off."}, "notes": ["The gradients are for atoms at rest. Vzz is the tensor's principal value of largest size. A coupling is the size of eQVzz/h, for the isotope's tabulated quadrupole moment Q (Stone, IAEA, INDC(NDS)-0833, 2021). A site's number counts its element's sites in the structure's order.", "Spin–orbit coupling is left out, which can move the gradients at and beside In. In our tests it moved some heavy elements' by next to nothing, and Bi's in Bi₂Se₃ by over half."], "caution": "The crystal's structure or ground state is in some doubt; see the notes after the results.", "values": {"sites": {"In1": {"Vzz_1e21_V_per_m2": -11.8, "asymmetry": 0.0, "Vzz_axis": "along c (towards a neighbouring In)", "isotope": "115In", "quadrupole_coupling_size_MHz": 220, "highest_NQR_line_MHz": 36.7}, "In2": {"Vzz_1e21_V_per_m2": -11.9, "asymmetry": 0.0, "Vzz_axis": "along c (towards a neighbouring In)", "isotope": "115In", "quadrupole_coupling_size_MHz": 221, "highest_NQR_line_MHz": 36.9}, "Se1": {"Vzz_1e21_V_per_m2": -7.04, "asymmetry": 0.0}, "Se2": {"Vzz_1e21_V_per_m2": -6.83, "asymmetry": 0.0}}}, "structure": {"cell": {"a": 4.019, "c": 16.835}, "sites": [["In", "2g", 0, 0, 0.0827], ["In", "2h", "1/3", "2/3", 0.4173], ["Se", "2g", 0, 0, 0.342], ["Se", "2i", "2/3", "1/3", 0.158]], "relaxed_in": "r²SCAN+rVV10", "starting_structure": "a calculated one from the Materials Project"}, "ground_state": {"method": "r²SCAN+rVV10", "program": "dft", "energy_above_hull_meV_per_atom": 0, "magnetic_order": "none"}, "notes_on_the_results": {"notes": ["By Löwdin's projections, In1's p orbital along the axis of Vzz holds 0.70 electrons, and the two across it 0.49 each on average; In2's p orbital along the axis of Vzz holds 0.70 electrons, and the two across it 0.49 each on average. These counts move charge from anions to cations, so they compare only between sites with like neighbours, and to about 0.03 electron. They can explain a change of tens of percent in a gradient, but no smaller one.", "The remaining notes are on the crystal's structure and ground state.", "At its size, the gap in r²SCAN+rVV10 is typically 20 to 40% too narrow, by our tests, and can be under half the real one."]}, "run_times": {"this_property": ["r²SCAN+rVV10 single point with electric field gradients (8 atoms, 243 k-points): 12 s on 4 vCPUs (AMD EPYC).", "r²SCAN+rVV10 single point (8 atoms, 243 k-points): 12 s on 4 vCPUs (AMD EPYC).", "Together these used 96 vCPU-seconds."]}}